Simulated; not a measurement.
{"formula": "Zn4Ni5Te3O18", "space_group": "C2/c", "property": "magnetic ground state among collinear orders", "method": {"name": "r²SCAN+U (U = 2.4 eV on Ni)", "program": "dft", "known_error": "On oxides and halides with a U in our tests, it told rightly whether a magnet has a net moment or is an antiferromagnet in 158 of 184, missed measured ordered moments by 0.3 μB on average, and gave an order to 10 of 11 that really have none. Its competing phases and elements may have used any of our builds. Put on one zero, their energies agreed within 0.13 meV per atom in nine of ten, but about one magnetic run in fifty ended in another state."}, "notes": ["The moments are spins alone, and a site's is that within a sphere whose radius is about 0.4 of its atom's shortest bond.", "A label such as Ni1 counts that element's sites, in the structure's order.", "The values with spin–orbit coupling rest on a further run, with no atom moved and the spins started along c. All the others leave it out.", "In our tests on oxides of divalent Mn or Ni, the gap in r²SCAN with a U was mostly too narrow, by up to 1.8 eV."], "caution": "Some of these results are doubtful; see the notes after them.", "values": {"magnetic_order": "antiferromagnetic", "kind_of_order_is_decided_in_this_method": false, "net_moment_μB_per_formula_unit": 0.0, "site_moments_μB": {"Ni1": [1.7, -1.7], "Ni2": [1.69, -1.69], "Ni3": [1.69, -1.69], "O2": [0.03, -0.03], "O3": [0.07, -0.07, 0.0], "O4": [0.04, -0.04], "O5": [0.03, -0.03], "O6": [0.05, -0.05, 0.01, -0.01], "O7": [0.1, -0.1, 0.02, -0.02], "O9": [0.06, -0.06, 0.0]}, "with_spin_orbit": {"sizes_of_spin_moments_μB": {"Ni": 1.69}}, "without_it_on_the_same_k_points": {"sizes_of_spin_moments_μB": {"Ni": 1.69}}, "list_of_orders": [{"order": "spins opposed in none of the Ni3–Ni3 pairs at 2.93 Å, none of the Ni2–Ni3 pairs at 3.18 Å, none of the Ni1–Ni3 pairs at 3.51 Å and all of the Ni1–Ni2 pairs at 3.65 Å", "energy_meV_per_magnetic_atom": -4.3}, {"order": "the ground state's order (spins opposed in none of the Ni3–Ni3 pairs at 2.93 Å, half of the Ni2–Ni3 pairs at 3.18 Å, half of the Ni1–Ni3 pairs at 3.51 Å and all of the Ni1–Ni2 pairs at 3.65 Å)", "energy_meV_per_magnetic_atom": -4.0}, {"order": "spins opposed in none of the Ni3–Ni3 pairs at 2.93 Å, none of the Ni2–Ni3 pairs at 3.18 Å, half of the Ni1–Ni3 pairs at 3.51 Å and half of the Ni1–Ni2 pairs at 3.65 Å", "energy_meV_per_magnetic_atom": -3.8}, {"order": "spins opposed in all of the Ni3–Ni3 pairs at 2.93 Å, half of the Ni2–Ni3 pairs at 3.18 Å, all of the Ni1–Ni3 pairs at 3.51 Å and all of the Ni1–Ni2 pairs at 3.65 Å", "energy_meV_per_magnetic_atom": -3.5}, {"order": "parallel spins", "energy_meV_per_magnetic_atom": 0}]}, "structure": {"cell": {"a": 14.633, "b": 8.781, "c": 10.264, "beta": 94.91}, "sites": [["Zn", "8f", 0.0191, 0.3444, 0.0446], ["Zn", "8f", 0.2002, 0.1441, 0.9246], ["Ni", "4e", 0, 0.821, 0.25], ["Ni", "8f", 0.1494, 0.1552, 0.2676], ["Ni", "8f", 0.1657, 0.3093, 0.5488], ["Te", "4a", 0, 0, 0], ["Te", "8f", 0.1619, 0.4974, 0.798], ["O", "8f", 0.0717, 0.0054, 0.6642], ["O", "8f", 0.0702, 0.1684, 0.9345], ["O", "8f", 0.0776, 0.1611, 0.437], ["O", "8f", 0.0876, 0.4917, 0.4464], ["O", "8f", 0.0938, 0.3474, 0.2045], ["O", "8f", 0.0951, 0.3388, 0.7058], ["O", "8f", 0.2282, 0.3307, 0.3795], ["O", "8f", 0.2472, 0.35, 0.8868], ["O", "8f", 0.246, 0.479, 0.6585]], "relaxed_in": "r²SCAN+U (U = 2.4 eV on Ni)", "starting_structure": "a calculated one from the Materials Project"}, "ground_state": {"method": "r²SCAN+U", "program": "dft", "energy_above_hull_meV_per_atom": 6}, "notes_on_the_results": {"notes": ["By their coarse meshes of k-points, the list's energies can be several meV off.", "The magnetic order is undecided, since the lowest states are too close to rank with confidence. One of them has a net moment of 2.0 μB per formula unit, and the values are for another. Spins are parallel out to 2.93 Å, and opposed in half of the Ni2–Ni3 pairs at 3.18 Å and in half of the Ni1–Ni3 pairs at 3.51 Å.", "No state is clearly lower than this one, of those found from 78 collinear starts. The list's distances and energies, per Ni, are from rougher runs with fewer k-points, on the structure relaxed from parallel spins. With the full k-points, and relaxed only where that promised a gain, this state lies 4.0 meV per Ni below parallel spins. Relaxing this order promised next to no gain, so its structure is the one to which the parallel start relaxed. The gap depends on the order: in r²SCAN+U and on the same k-points, another state, with a net moment of 2.0 μB per formula unit, has a gap that is 0.06 eV narrower. The list leaves out further states, from −3.7 up."]}}